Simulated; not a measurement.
{"formula": "Zr2Cu2GeSiAs2", "space_group": "P-4m2", "property": "relaxed structure and formation energy", "method": {"name": "r²SCAN", "program": "dft", "known_error": "On compounds other than oxides and halides in our tests, it missed measured formation enthalpies by 0.06 eV per atom and volumes by 1.6% on average. Its competing phases and elements may have used any of our builds. Put on one zero, their energies agreed within 0.13 meV per atom in nine of ten, but about one magnetic run in fifty ended in another state."}, "notes": ["A learned potential took the relaxation's first steps, and DFT finished it. No distortion of lower symmetry was looked for, except any that an order of spins or orbitals brings, so the crystal may be unstable against one.", "The hull is built from a list of measured and predicted phases of these elements, in the same method. Most of those were relaxed by a learned potential and then loosely by DFT, which in a few left the potential's cell as it was.", "In our tests the cohesive energies of 22 transition metals missed by 0.4 eV per atom on average, and a compound carries its elements' errors in proportion.", "The states at the Fermi level are averaged over about 0.1 eV.", "A label such as Cu1 counts that element's sites, in the structure's order.", "Our list of phases has no other structure of this formula, so none was compared."], "values": {"formation_energy_eV_per_atom": -0.667, "energy_above_hull_meV_per_atom": 24, "cohesive_energy_eV_per_atom": 4.85, "band_gap_eV": 0.0, "states_at_fermi_level_per_eV_per_atom": 0.15, "unenhanced_sommerfeld_coefficient_mJ_per_K2_per_mol_of_atoms": 0.35, "density_g_per_cm3": 7.09, "volume_Å3_per_atom": 16.4, "magnetic_order": "none", "dimensions_of_bonding": 3, "is_polar": false, "nearest_neighbours_Å": {"Cu–As": 2.5, "Ge–Si": 2.6, "Zr–As": 2.78}, "neighbours": {"Zr": "4 As at 2.78 Å, 2 Ge at 2.85 Å, 2 Si at 2.85 Å, 4 Cu at 3.25 Å and 4 Zr at 3.68 Å", "Cu1": "4 As at 2.50 Å, 4 Cu at 2.60 Å and 4 Zr at 3.25 Å [CuAs₄ tetrahedron, angles 95 to 117°]", "Cu2": "4 As at 2.50 Å, 4 Cu at 2.60 Å and 4 Zr at 3.25 Å [CuAs₄ tetrahedron, angles 95 to 117°]", "Ge": "4 Si at 2.60 Å and 4 Zr at 2.85 Å", "Si": "4 Ge at 2.60 Å and 4 Zr at 2.85 Å", "As": "4 Cu at 2.50 Å and 4 Zr at 2.78 Å"}, "shortest_distances_of_other_pairs_Å": {"Ge–Ge": 3.68, "Si–Si": 3.68}, "lowest_mixture_of_other_formulas": [{"formula": "ZrAs", "space_group": "P6_3/mmc", "share_of_atoms": 0.5, "formation_energy_eV_per_atom": -1.332, "structure_is_from": "the Materials Project"}, {"formula": "Cu4Si", "space_group": "P2_13", "share_of_atoms": 0.312, "formation_energy_eV_per_atom": -0.081, "structure_is_from": "our own calculations"}, {"formula": "Ge", "share_of_atoms": 0.125}, {"formula": "Si", "share_of_atoms": 0.062}], "energy_above_that_mixture_meV_per_atom": 24}, "structure": {"cell": {"a": 3.68, "c": 9.692}, "sites": [["Zr", "2g", 0, 0.5, 0.276], ["Cu", "1a", 0, 0, 0], ["Cu", "1b", 0.5, 0.5, 0], ["Ge", "1c", 0.5, 0.5, 0.5], ["Si", "1d", 0, 0, 0.5], ["As", "2g", 0, 0.5, 0.8253]], "relaxed_in": "r²SCAN", "before_relaxation": {"source": "a calculated one from the Open Quantum Materials Database", "space_group": "P-4m2", "cell": {"a": 3.709, "c": 9.671}, "sites": [["Zr", "2g", 0, 0.5, 0.2751], ["Cu", "1a", 0, 0, 0], ["Cu", "1b", 0.5, 0.5, 0], ["Ge", "1c", 0.5, 0.5, 0.5], ["Si", "1d", 0, 0, 0.5], ["As", "2g", 0, 0.5, 0.8225]]}}, "notes_on_the_results": {"notes": ["Through its 4 As, Zr shares edges with 4 Zr and 4 Cu, and corners with 4 Zr (Zr–As–Zr 139°) and 8 Cu. Through its 4 As, each Cu shares edges with 4 Zr and 4 Cu, and corners with 8 Zr and 4 Cu (Cu–As–Cu 95°). That count leaves out Ge and Si.", "The formation energy is relative to ω-Zr (lower in r²SCAN than its usual form), fcc Cu, diamond Ge, diamond Si and black As (not its usual form).", "No lower state came from starting with parallel spins.", "It has no gap, as the valence and conduction bands overlap, by at least 0.62 eV."]}, "run_times": {"relaxation_and_ground_state": ["The learned potential PET-MAD, first guess at the structure, which DFT may not use (8 atoms): 18 s on 4 vCPUs (AMD EPYC).", "r²SCAN single point, 5 runs (8 atoms): from 9 s (256 k-points, light settings) to 18 s (726 k-points) on 4 vCPUs (AMD EPYC), summing to 66 s.", "r²SCAN relaxation (8 atoms, 294 k-points, 4 steps): 18 s on 4 vCPUs (AMD EPYC).", "r²SCAN single point with band energies, 3 runs (8 atoms, 324 k-points): from 21 s (bands at 65 k-points) to 22 s (bands at 61 k-points) on 4 vCPUs (AMD EPYC), summing to 65 s.", "r²SCAN single point with band energies (8 atoms, 324 k-points, bands at 500 k-points): 17 s on 16 vCPUs (AMD EPYC).", "Together these used 16 vCPU-minutes."]}}